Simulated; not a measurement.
{"formula": "MgVRhIr", "space_group": "P4mm", "property": "orbital make-up of the electronic states", "method": {"name": "r²SCAN, with Löwdin's projections of the states", "program": "our DFT code", "known_error": "In our tests on 61 crystals, our DFT code and VASP agreed within 0.05 eV on a centre and 1 point on a share nine times in ten, but another choice of orbitals often changes a share by 10 to 60% of itself, and typically moves a centre by 0.1 eV, or by 0.3 for an early metal's d and 0.7 for a metal's p."}, "notes": ["Our DFT code projects the states on free atoms' orbitals, made orthogonal by Löwdin's method, and our own script averages over energy, so counts and shares are approximate.", "A shell's centre is the mean energy of the middle 80% of its filled states, over all its element's atoms, and its marks are the means around their 10% and 90% points. Its count includes its share of the bonds, so a formally empty shell has one too.", "Energies are from the Fermi level, and states are counted down to −12 eV, or −17 for V 3d. A shell may have gaps between its marks, so its centre is a mean and needn't be a level. Weight in a distant band can pull a mark far out, and the centre too.", "Densities of states are of both spins, and are converged to about 5%, except beside narrow peaks and in dips. Those at the Fermi level are averaged over about 0.1 eV, so beside a steep edge they take in its tail.", "The rest of the states lies in shells that aren't named, such as most elements' outer s, or in no orbital, as between the atoms. Most metals' empty p shells aren't projected on, so their neighbours' counts and shares take in part of that weight.", "These states are calculated without spin–orbit coupling, which would split Ir 5d.", "The remaining notes are on the crystal's structure and ground state.", "r²SCAN can give a metal moments that are too large, or that the real one lacks, and can choose the wrong order."], "caution": "The crystal's structure or ground state is in some doubt; see the notes after the results.", "structure": {"cell": {"a": 2.915, "c": 6.735}, "sites": [["Mg", "1a", 0, 0, 0], ["V", "1a", 0, 0, 0.4986], ["Rh", "1b", 0.5, 0.5, 0.2663], ["Ir", "1b", 0.5, 0.5, 0.7283]], "relaxed_in": "r²SCAN", "starting_structure": "a calculated one from the Alexandria database"}, "values": {"filled_shells": {"V 3d": {"electrons_per_atom": 3.8, "centre_eV": -2.7, "lower_mark_eV": -5.0, "upper_mark_eV": -0.3}, "Rh 4d": {"electrons_per_atom": 8.5, "centre_eV": -2.89, "lower_mark_eV": -4.6, "upper_mark_eV": -1.2}, "Ir 5d": {"electrons_per_atom": 8.2, "centre_eV": -3.3, "lower_mark_eV": -5.2, "upper_mark_eV": -1.3}}, "states_at_the_fermi_level_per_eV_per_atom": 0.6, "mean_states_per_eV_per_atom_in_ranges_from_the_fermi_level": {"−1.5 to 0 eV": 0.7, "−0.3 to 0 eV": 0.7, "0 to 0.3 eV": 0.61, "0 to 1.5 eV": 0.9}, "shares_at_the_fermi_level_percent": {"V 3d": 44, "Rh 4d": 21, "Ir 5d": 19, "the rest": 16}, "states_at_the_fermi_level_per_eV_per_atom_of_its_element": {"V 3d": 1.04, "Rh 4d": 0.5, "Ir 5d": 0.45}}, "ground_state": {"method": "r²SCAN", "program": "our DFT code", "energy_above_hull_meV_per_atom": 35, "magnetic_order": "ferromagnetic", "kind_of_order_is_decided_in_this_method": false}, "notes_on_the_results": {"notes": ["Within 1.5 eV of the Fermi level the density of states, per eV and atom and averaged over about 0.1 eV, is highest (1.22) at −1.35 eV. Within 1.5 eV of the Fermi level it is lowest (0.43) at −0.65 eV.", "The remaining notes are on the crystal's structure and ground state.", "The magnetic order is undecided, since the lowest states are too close to rank with confidence."]}, "run_times": {"this_property": ["Our DFT code, r²SCAN single point with density of states (4 atoms, 864 k-points, 4,840-point k-mesh for the density of states, spin-polarised): 1.9 min on 4 vCPUs (AMD EPYC).", "Our DFT code, r²SCAN single point with density of states (4 atoms, 2,592 k-points, 4,840-point k-mesh for the density of states, spin-polarised): 51 s on 16 vCPUs (AMD EPYC).", "Together these used 21 vCPU-minutes."]}}